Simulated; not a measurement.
{"formula": "CaMg3SiN4", "space_group": "I4_1/a", "property": "point defect", "of": {"defect": "Li on Ca's site"}, "method": {"name": "DD-RSH-CAM supercell at one k-point, with the atoms held where r²SCAN left them after a search in PBEsol, and corrected for its size", "program": "VASP 6.6.1, with our DFT code for the band gap and the permittivities, and pydefect 0.10.1 for the correction", "known_error": "Four deep acceptors' levels were 0.4 to 1.2 eV deeper than measured."}, "notes": ["Charges from +1 to −1 were calculated, in a supercell of 72 atoms whose images lie 10.5 Å apart. There, at one mean-value k-point, away from Γ, VASP relaxed nine defect structures with PBEsol, and then, with r²SCAN, the best at each charge that the defect held. A relaxation stops, often at its first step in the second functional, once it is predicted to gain under 4 meV more in the first or 8 meV in the second, and that gain is counted. One that runs out of steps may have up to 50 meV left. The size correction (after Kumagai and Oba) uses a static permittivity of 12.6 to 15.0 by axis.", "Only the nearest neighbours are listed, so longer bonds may be left out.", "The remaining notes are on the crystal's structure and ground state.", "The gap in r²SCAN is typically 20 to 30% too narrow, by our tests."], "caution": "Some of these results are doubtful; see the notes after them.", "values": {"host_band_gap_eV": 4.36, "stable_charges": [0, -1], "further_charges_may_be_stable": true, "transition_levels": [{"charges": "0/-1", "above_valence_band_eV": 0.98, "below_conduction_band_eV": 3.37}]}, "structure": {"origin_choice": 2, "cell": {"a": 11.376, "c": 13.413}, "sites": [["Ca", "16f", 0.2255, 0.0148, 0.4037], ["Mg", "16f", 0.0067, 0.3841, 0.3221], ["Mg", "16f", 0.0155, 0.0886, 0.0605], ["Mg", "16f", 0.0294, 0.094, 0.5612], ["Si", "16f", 0.0399, 0.0693, 0.8032], ["N", "16f", 0.0398, 0.3992, 0.9137], ["N", "16f", 0.0539, 0.4289, 0.699], ["N", "16f", 0.0877, 0.4226, 0.1843], ["N", "16f", 0.0992, 0.42, 0.4537]], "relaxed_in": "r²SCAN", "starting_structure": "a measured one from the Crystallography Open Database"}, "ground_state": {"method": "r²SCAN", "program": "our DFT code", "energy_above_hull_meV_per_atom": 0, "magnetic_order": "none"}, "notes_on_the_results": {"notes": ["VASP then ran DD-RSH-CAM on three of the defect's structures and on the perfect cell, with the atoms held. Those are the states that were stable in r²SCAN or might become so, and the hybrid hasn't tested any other charge. The valence-band top is the perfect cell's highest level, moved by r²SCAN's step from its k-point to the true top, and the gap of 4.4 eV is DD-RSH-CAM's by our DFT code. DD-RSH-CAM's share of exact exchange falls from 100% at short range to 22% at long range, which is the inverse of the crystal's electronic permittivity, and is half way between at 0.4 Å.", "As the Fermi level rises through the gap, the defect's charge goes from 0 to −1. (0/−1) lies 0.98 eV above the valence-band top and 3.37 eV below the conduction-band bottom. No positive state was found to be stable in the gap (but no starting structure put a second hole into the first one's distortion).", "Counting from the valence-band top, the study from r²SCAN's energies, in HSE06's gap of 3.7 eV, has (0/−1) at 0.70 eV. That puts (0/−1) 3.01 eV below HSE06's conduction-band bottom. That study's energy at a charge of 0 isn't plain r²SCAN's, whose self-interaction tends to spread a carrier. The trapped hole's energy is taken from its orbital, as calculated in the same structure without that carrier.", "At a charge of −1, it has 4 N at 2.30 to 2.53 Å and 3 Mg at 2.79 to 2.90 Å, where Ca had 6 N at 2.53 to 2.91 Å and 3 Mg at 3.06 to 3.08 Å (of which 2 N are now 3.07 to 3.28 Å away), and lies 0.5 Å off the site. At a charge of 0, with one unpaired electron and 56% of the atoms' spin on one N, it has 3 N at 2.21 to 2.48 Å and 3 Mg at 2.73 to 3.18 Å, where Ca had 6 N at 2.53 to 2.91 Å and 3 Mg at 3.06 to 3.08 Å (of which 3 N are now 2.88 to 3.46 Å away), and lies 0.5 Å off the site.", "At a charge of 0, DD-RSH-CAM leaves a force of 1.0 eV/Å, net of any in the perfect cell, on an atom, so that state might gain up to some tenths of an eV by relaxing. With self-interaction taken out, the study in r²SCAN traps a hole 0.70 eV from the valence-band top, at a charge of 0. Methods can differ by half an eV or more on such a carrier, even on one structure."]}, "run_times": {"this_property": ["Our DFT code, r²SCAN DFPT permittivity and Born charges with their ground state (72 atoms, 16 k-points, further k-points of its own for the field's response): 48 s on 16 vCPUs (AMD EPYC).", "Our DFT code, RPA@r²SCAN dielectric matrix at one q-point with its ground state (72 atoms, 1 k-point, 3,621 empty bands, 100 eV screening cutoff): 4.5 min on 16 vCPUs (AMD EPYC).", "Our DFT code, DD-RSH-CAM single point (72 atoms, 2×2×2 k-mesh): 3.9 min on 32 vCPUs (AMD EPYC).", "Our DFT code, DD-RSH-CAM's screened stand-in single point with band energies (72 atoms, 2×2×2 k-mesh, bands at 1 k-point): 3.5 min on 32 vCPUs (AMD EPYC).", "Our DFT code, r²SCAN single point (72 atoms, 16 k-points): 9 s on 16 vCPUs (AMD EPYC).", "Our DFT code, HSE06 single point with band energies (72 atoms, 2×2×2 k-mesh, bands at 1 k-point): 2.9 min on 32 vCPUs (AMD EPYC).", "Our DFT code, r²SCAN single point with band energies (72 atoms, 3×3×3 k-mesh, bands at 4 k-points): 15 s on 16 vCPUs (AMD EPYC).", "Our DFT code, r²SCAN DFPT Γ-point phonons, permittivity and Born charges with their ground state (72 atoms, 16 k-points, further k-points of its own for the field's response): 6.1 min on 16 vCPUs (AMD EPYC).", "pydefect, finite-size charge corrections, 19 runs: 2 to 3 s each on 4 vCPUs, summing to 41 s.", "Its runs, timed or not, include those on the perfect crystal, and the semilocal search for the defect's structures."]}}